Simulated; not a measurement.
{"formula": "Y4Ga2O9", "space_group": "P2_1/c", "property": "point defect", "of": {"defect": "O vacancy", "site": ["O", "4e", 0.3213, 0.7315, 0.387]}, "method": {"name": "HSE06 supercell at one k-point, with the atoms held where r²SCAN left them after a search in PBEsol, and corrected for its size", "program": "VASP 6.6.1, with our DFT code for the band gap and the permittivities, and pydefect 0.10.1 for the correction", "known_error": "Seven anion vacancies' levels were 0.5 eV from measured ones on average."}, "notes": ["Charges from +2 to 0 were calculated, in a supercell of 120 atoms whose images lie 11.4 Å apart. There, at one mean-value k-point, away from Γ, VASP relaxed ten defect structures with PBEsol, and then, with r²SCAN, the best at each charge that the defect held. A relaxation stops, often at its first step in the second functional, once it is predicted to gain under 4 meV more in the first or 8 meV in the second, and that gain is counted. One that runs out of steps may have up to 50 meV left. The size correction (after Kumagai and Oba) uses a static permittivity of 12.8 to 14.7 by axis. Of three sites it is on the one that is lowest at a charge of +2, by 0.41 and 0.91 eV in PBEsol. Its other charges were started only there, and on another site its levels may differ. Of the nine sites that O has, only three were calculated.", "Only the nearest neighbours are listed, so longer bonds may be left out.", "The remaining notes are on the crystal's structure and ground state.", "The gap in r²SCAN is typically 20 to 30% too narrow, by our tests."], "caution": "Some of these results are doubtful; see the notes after them.", "structure": {"cell": {"a": 7.359, "b": 10.535, "c": 11.307, "beta": 107.87}, "sites": [["Y", "4e", 0.0841, 0.115, 0.4095], ["Y", "4e", 0.236, 0.6183, 0.7201], ["Y", "4e", 0.2741, 0.1001, 0.7995], ["Y", "4e", 0.4079, 0.6309, 0.058], ["Ga", "4e", 0.0851, 0.6729, 0.3914], ["Ga", "4e", 0.4463, 0.1678, 0.1209], ["O", "4e", 0.0251, 0.5149, 0.3266], ["O", "4e", 0.0351, 0.2345, 0.7478], ["O", "4e", 0.1179, 0.7393, 0.5455], ["O", "4e", 0.1882, 0.0058, 0.6052], ["O", "4e", 0.3136, 0.2356, 0.9719], ["O", "4e", 0.3213, 0.7315, 0.387], ["O", "4e", 0.3342, 0.0009, 0.3915], ["O", "4e", 0.4333, -0.0018, 0.141], ["O", "4e", 0.4783, 0.2467, 0.7688]], "relaxed_in": "r²SCAN", "starting_structure": "a calculated one from the Materials Project"}, "values": {"host_band_gap_eV": 5.34, "stable_charges": [2, 0], "further_charges_may_be_stable": true, "transition_levels": [{"charges": "+2/0", "above_valence_band_eV": 3.02, "below_conduction_band_eV": 2.32}]}, "ground_state": {"method": "r²SCAN", "program": "our DFT code", "energy_above_hull_meV_per_atom": 29, "magnetic_order": "none"}, "notes_on_the_results": {"notes": ["VASP then ran HSE06 on three of the defect's structures and on the perfect cell, with the atoms held. Those are the states that were stable in r²SCAN or might become so, and the hybrid hasn't tested any other charge. The valence-band top is the perfect cell's highest level, moved by r²SCAN's step from its k-point to the true top, and the gap of 5.3 eV is HSE06's by our DFT code.", "As the Fermi level rises through the gap, the defect's charge goes from +2 to 0. (+2/0) lies 3.02 eV above the valence-band top and 2.32 eV below the conduction-band bottom. It takes more than one electron at once (negative U), and there the charge +1 lies 0.69 eV higher. No negative state was found to be stable in the gap.", "Counting from the valence-band top, the study from r²SCAN's energies, in the same gap, has (+2/0) at 2.89 eV.", "At a charge of +2, one O atom nearby moves 1.3 Å towards the site, and then has 2 Ga at 1.83 to 1.91 Å and 1 Y at 2.30 Å. At a charge of 0, its 2 nearest Ga (at first 1.86 Å away) move about 0.4 Å inwards.", "No run was made at a negative charge, since the search stops where PBEsol shows no level of the defect's own for more electrons, so such a state isn't ruled out.", "HSE06 often makes so wide a gap too narrow, by a few tenths of an eV or, in the widest, by over 2 eV, so levels may lie further from one edge or both than is given, and one just inside the true gap may be missed."]}, "run_times": {"this_property": ["Our DFT code, r²SCAN single point (60 atoms, 12 k-points): 13 s on 16 vCPUs (Intel Xeon).", "Our DFT code, HSE06 single point with band energies (60 atoms, 6 k-points, bands at 1 k-point): 2.7 min on 32 vCPUs (Intel Xeon).", "Our DFT code, r²SCAN single point with band energies (60 atoms, 24 k-points, bands at 4 k-points): 22 s on 16 vCPUs (Intel Xeon).", "Our DFT code, r²SCAN DFPT Γ-point phonons, permittivity and Born charges with their ground state (60 atoms, 12 k-points, further k-points of its own for the field's response): 8.4 min on 16 vCPUs (Intel Xeon).", "pydefect, finite-size charge corrections, 10 runs: 1 to 3 s each on 4 vCPUs, summing to 21 s.", "Its runs, timed or not, include those on the perfect crystal, and the semilocal search for the defect's structures."]}}